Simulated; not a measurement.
{"formula": "AgPtAuO4", "space_group": "Imma", "property": "dielectric response", "method": {"name": "r²SCAN perturbation theory, at 0 K", "program": "dft", "known_error": "In our tests against measurements, in r²SCAN, electronic permittivities were typically 5% off (81 crystals)."}, "notes": ["HSE06, or a U, can also open a gap in a crystal that is really a metal, and an insulator's response then doesn't apply to it.", "The remaining notes are on the crystal's structure and ground state.", "The ground state's two gaps alone don't show whether spin–orbit coupling has inverted the bands.", "r²SCAN puts Cu's and Ag's filled d levels too high, so such a compound's gap is typically 0.8 to 1.5 eV too narrow, and can close."], "values": {"static_permittivity": null, "electronic_permittivity": null, "ionic_permittivity": null, "refractive_index": null, "principal_refractive_indices": null, "birefringence": null, "reflectance_below_the_gap": null, "electronic_polarisability_Å3_per_formula_unit": null, "static_permittivity_tensor": null, "electronic_permittivity_tensor": null, "born_charges_e": null, "infrared_active_frequencies_cm-1": null, "permittivity_that_each_adds": null, "other_optical_frequencies_cm-1": null, "highest_polar_longitudinal_frequency_cm-1": null}, "structure": {"cell": {"a": 5.964, "b": 6.206, "c": 10.301}, "sites": [["Ag", "4e", 0, 0.25, 0.6565], ["Pt", "4a", 0, 0, 0], ["Au", "4c", 0.25, 0.25, 0.25], ["O", "8h", 0, 0.0398, 0.1932], ["O", "8i", 0.2155, 0.25, 0.9841]], "relaxed_in": "r²SCAN", "starting_structure": "a calculated one from the Alexandria database"}, "ground_state": {"method": "r²SCAN", "program": "dft", "energy_above_hull_meV_per_atom": 97, "magnetic_order": "none"}, "notes_on_the_results": {"notes": ["No permittivity is given. In r²SCAN the crystal has no gap, so it screens a steady field completely.", "The crystal has no gap in r²SCAN, and a separate run found one of 0.86 eV in HSE06. Band gap in HSE06, with spin–orbit coupling: 0.93 eV, against 0.86 eV without it. With it the least direct gap is 1.17 eV."]}}